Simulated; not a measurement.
{"formula": "Sc3CoC4", "space_group": "Immm", "property": "phonon spectrum", "method": {"name": "harmonic phonons by finite displacements in r²SCAN", "program": "The DFT code for the forces and phonopy 4.13 for the interpolation, with our own scripts for the force constants and sums", "known_error": "In our tests on crystals that r²SCAN makes magnetic metals, the highest optical frequency at Γ, without any longitudinal shift, was typically 4% from the measured one and at worst 19% (12 crystals), but it gave a stable ferromagnet (hcp Co) a large imaginary mode in two programs."}, "notes": ["The force constants are from frozen waves at 9 distinct wavevectors, on a superlattice that is at least 11 Å across.", "Its magnetic state has less symmetry than its space group, as has any distortion that comes with it, which can split modes, and where it makes two kinds of one named point, the softer is listed.", "The electrons are smeared by 0.15 eV, which weakens any anomaly that comes from the Fermi surface.", "The sums over the modes are given whether or not the crystal survives to each temperature, and leave out anharmonicity, thermal expansion, the electrons' part and the spins' part.", "The k-points can move a metal's low modes far: in our tests a denser mesh raised one by half in one metal, and made a large imaginary one real in another.", "The spectrum is that of this magnetic state, and weak moments that the real metal lacks could hide an instability.", "An instability that the Fermi surface causes between the calculated wavevectors could be missed, as could a weak one to a uniform strain.", "The Debye temperature is that of a Debye spectrum with the same mean frequency, and can lie far from the usual one, which rests on the sound waves.", "The dispersion's lines are in the reciprocal axes of the conventional cell, and run from Γ up to the wave that doubles the primitive cell. A point with * is interpolated, which is least sure for the lowest branches, and can make a real mode imaginary. The moments make some equivalent directions unlike. Each line is only one of those, and its indices don't say which.", "Wavevectors q are in the reciprocal axes of the conventional cell."], "caution": "The crystal's structure or ground state is in some doubt; see the notes after the results.", "structure": {"cell": {"a": 3.429, "b": 4.324, "c": 11.922}, "sites": [["Sc", "2a", 0, 0, 0], ["Sc", "4j", 0.5, 0, 0.3118], ["Co", "2c", 0.5, 0.5, 0], ["C", "8l", 0, 0.3324, 0.3764]], "relaxed_in": "r²SCAN", "starting_structure": "a measured one from the Crystallography Open Database"}, "values": {"has_imaginary_modes": false, "highest_frequency_cm-1": 1065, "optical_frequencies_at_gamma_cm-1": [223, 230, 238, 246, 272, 298, 304, 306, 312, 399, 413, 420, 440, 455, 511, 533, 539, 628, 682, 1034, 1065], "frequencies_at_zone_boundary_cm-1": {"q = (1/2, 1/2, 0)": [116, 190, 204, 207, 238, 240, 262, 268, 296, 314, 315, 326, 454, 460, 469, 472, 474, 482, 533, 533, 657, 664, 980, 991], "q = (0, 0, 1)": [126, 131, 159, 162, 198, 222, 242, 247, 279, 289, 321, 323, 410, 416, 431, 455, 466, 488, 512, 546, 609, 694, 1030, 1051], "q = (1/2, 0, 1/2)": [173, 212, 214, 237, 246, 256, 263, 277, 282, 298, 325, 330, 383, 430, 450, 492, 493, 510, 519, 544, 612, 676, 977, 1021], "q = (0, 1/2, 1/2)": [188, 190, 195, 204, 207, 238, 238, 253, 273, 286, 309, 326, 419, 455, 461, 480, 484, 489, 505, 513, 658, 684, 985, 992]}, "dispersion_cm-1": {"(ζ, 0, 0)": {"ζ = 0": [0, 0, 0, 223, 230, 238, 246, 272, 298, 304, 306, 312, 399, 413, 420, 440, 455, 511, 533, 539, 628, 682, 1034, 1065], "ζ = 1/4*": [123, 124, 165, 240, 241, 242, 257, 277, 291, 301, 306, 323, 390, 439, 440, 448, 485, 507, 529, 544, 623, 678, 1005, 1043], "ζ = 1/2*": [178, 210, 211, 236, 249, 255, 265, 271, 282, 301, 325, 330, 383, 430, 450, 491, 500, 503, 520, 545, 612, 676, 977, 1021], "ζ = 3/4*": [148, 170, 174, 205, 246, 246, 260, 267, 278, 302, 303, 318, 398, 429, 458, 475, 475, 495, 505, 543, 610, 687, 1016, 1025], "ζ = 1": [126, 131, 159, 162, 198, 222, 242, 247, 279, 289, 321, 323, 410, 416, 431, 455, 466, 488, 512, 546, 609, 694, 1030, 1051]}, "(0, ζ, 0)": {"ζ = 0": [0, 0, 0, 223, 230, 238, 246, 272, 298, 304, 306, 312, 399, 413, 420, 440, 455, 511, 533, 539, 628, 682, 1034, 1065], "ζ = 1/4*": [108, 112, 163, 220, 221, 233, 243, 254, 284, 286, 316, 339, 411, 433, 448, 454, 466, 505, 507, 524, 645, 681, 1014, 1030], "ζ = 1/2*": [183, 186, 202, 202, 220, 224, 243, 253, 274, 278, 318, 323, 419, 450, 470, 480, 481, 488, 506, 512, 658, 684, 985, 992], "ζ = 3/4*": [154, 156, 163, 186, 236, 243, 245, 258, 260, 293, 296, 330, 419, 447, 452, 454, 461, 490, 500, 530, 636, 689, 1006, 1025], "ζ = 1": [126, 131, 159, 162, 198, 222, 242, 247, 279, 289, 321, 323, 410, 416, 431, 455, 466, 488, 512, 546, 609, 694, 1030, 1051]}, "(0, 0, ζ)": {"ζ = 0": [0, 0, 0, 223, 230, 238, 246, 272, 298, 304, 306, 312, 399, 413, 420, 440, 455, 511, 533, 539, 628, 682, 1034, 1065], "ζ = 1/4*": [36, 38, 60, 217, 222, 237, 247, 274, 296, 298, 308, 316, 400, 414, 425, 439, 455, 511, 529, 540, 625, 684, 1033, 1063], "ζ = 1/2*": [72, 75, 117, 200, 204, 234, 248, 276, 281, 292, 314, 320, 404, 415, 436, 436, 455, 511, 518, 542, 618, 689, 1032, 1058], "ζ = 3/4*": [106, 109, 167, 178, 180, 230, 248, 257, 279, 290, 319, 323, 408, 415, 432, 453, 455, 501, 512, 545, 612, 693, 1030, 1054], "ζ = 1": [126, 131, 159, 162, 198, 222, 242, 247, 279, 289, 321, 323, 410, 416, 431, 455, 466, 488, 512, 546, 609, 694, 1030, 1051]}}, "density_of_states": {"bin_width_cm-1": 100, "percent_of_modes": [1, 10, 30, 10, 23, 10, 8, 0, 0, 4, 4]}, "mean_frequency_cm-1": 419, "mean_frequency_by_element_cm-1": {"Sc": 269, "Co": 236, "C": 578}, "debye_temperature_of_the_mean_frequency_K": 804, "widest_gap_cm-1": 283, "branch_groups": [{"branches": 12, "range_cm-1": [0, 339], "kinetic_energy_percent": {"Sc": 70, "Co": 24}}, {"branches": 8, "range_cm-1": [383, 547], "kinetic_energy_percent": {"C": 91}}, {"branches": 2, "range_cm-1": [609, 694], "kinetic_energy_percent": {"C": 98}}, {"branches": 2, "range_cm-1": [977, 1065], "kinetic_energy_percent": {"C": 99}}], "zero_point_energy_meV_per_atom": 77.9, "vibrational_free_energy_meV_per_atom": {"50 K": 78, "100 K": 77, "200 K": 72, "298 K": 59, "600 K": -12, "1000 K": -161}, "vibrational_entropy_J_per_K_mol_atoms": {"50 K": 0.3, "100 K": 2.3, "200 K": 8.8, "298 K": 15.1, "600 K": 29.5, "1000 K": 41.4}, "isochoric_heat_capacity_J_per_K_mol_atoms": {"50 K": 1.0, "100 K": 5.5, "200 K": 13.6, "298 K": 17.9, "600 K": 22.6, "1000 K": 24.0}, "isochoric_specific_heat_at_298_K_J_per_g_K": 0.591, "mean_on_site_force_constant_N_per_m": {"Sc": 210, "Co": 218, "C": 269}, "rms_displacement_along_one_axis_at_298_K_Å": {"Sc": 0.058, "Co": 0.058, "C": 0.064}, "rms_displacement_along_one_axis_at_0_K_Å": {"Sc": 0.039, "Co": 0.037, "C": 0.053}, "rms_displacement_by_axis_at_298_K_Å": {"Sc": {"a": 0.059, "b": 0.058, "c": 0.058}, "Co": {"a": 0.066, "b": 0.054, "c": 0.053}, "C": {"a": 0.069, "b": 0.06, "c": 0.063}}}, "ground_state": {"method": "r²SCAN", "program": "dft", "energy_above_hull_meV_per_atom": 0, "magnetic_order": "antiferromagnetic"}, "notes_on_the_results": {"notes": ["The zone's boundary is listed only where a wave doubles the cell. The softest mode there has 72% of its kinetic energy on Co and 27% on Sc. Co moves furthest.", "The forces are those of its calculated antiferromagnetic order at 0 K.", "The remaining notes are on the crystal's structure and ground state.", "DFT often gives a metal weak moments that the real one lacks, so this one's may not be real."]}, "run_times": {"this_property": ["r²SCAN single point, 96 runs (spin-polarised): from 59 s (16 atoms, 504 k-points) to 8.5 min (32 atoms, 252 k-points) on 16 vCPUs, summing to 7.2 h.", "phonopy, phonon spectrum and thermal properties from given force constants (8 atoms): 2 s on 4 vCPUs (AMD EPYC).", "phonopy, phonon density of states from given force constants (8 atoms): 2 s on 4 vCPUs (AMD EPYC).", "phonopy, phonon dispersion from given force constants (8 atoms): 2 s on 4 vCPUs (AMD EPYC).", "Together these used 115 vCPU-hours."]}}